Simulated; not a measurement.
{"formula": "HfMoO4", "space_group": "I4_1/amd", "property": "relaxed structure and formation energy", "method": {"name": "r²SCAN+U (U = 2.7 eV on Mo)", "program": "our DFT code", "known_error": "On oxides and halides with a U in our tests, it missed measured formation enthalpies by 0.03 eV per atom and volumes by 1% on average. Its competing phases and elements may have used any of our builds. Put on one zero, their energies agreed within 0.13 meV per atom in nine of ten, but about one magnetic run in fifty ended in another state."}, "notes": ["The values with spin–orbit coupling rest on a further run, with no atom moved and the spins started along c. All the others leave it out.", "The hull is built from a list of measured and predicted phases of these elements, in the same method. Most of those were relaxed by a learned potential and then loosely by DFT, which in a few left the potential's cell as it was.", "The energies of the metals with a U, and of O₂, F₂ and Cl₂, each have a shift that is fitted to measured formation enthalpies.", "The formation energy is relative to hcp Hf, Mo's fitted energy and O₂'s fitted energy.", "Our list of phases has no other structure of this formula, so none was compared.", "In r²SCAN+U, our DFT code puts Mo₂O₃, of which our lists have no measured sample, 0.2 eV per Mo below a mixture of Mo and MoO₂, with the metal at its fitted energy. VASP, whose U acts on other orbitals, puts it 0.1 eV above. So the energy of a reaction in which trivalent Mo changes its valence is unsure by a few tenths of an eV per Mo, which can bear on the energy above the hull.", "The gap in r²SCAN+U may be too narrow, but a U on Mo or W can also open a gap in a crystal that is really a metal.", "r²SCAN+U can choose the wrong magnetic order, or give one to a crystal that really has none."], "caution": "Some of these results are doubtful; see the notes after them.", "values": {"formation_energy_eV_per_atom": -2.927, "energy_above_hull_meV_per_atom": 50, "band_gap_eV": 3.01, "gap_is_direct": false, "least_direct_gap_eV": 3.37, "density_g_per_cm3": 8.98, "volume_Å3_per_atom": 10.43, "magnetic_order": "ferromagnetic", "kind_of_order_is_decided_in_this_method": true, "net_moment_μB_per_formula_unit": 2.0, "formation_energy_with_spin_orbit_eV_per_atom": -2.923, "band_gap_with_spin_orbit_eV": 3.01, "dimensions_of_bonding": 3, "is_polar": false, "nearest_neighbours_Å": {"Mo–O": 2.15, "Hf–O": 2.18}, "neighbours": {"Hf": "8 O at 2.18 Å [HfO₈ cube]", "Mo": "8 O at 2.15 Å [MoO₈ cube]", "O": "2 Mo at 2.15 Å and 2 Hf at 2.18 Å"}, "shortest_distances_of_other_pairs_Å": {"Hf–Mo": 3.54, "Hf–Hf": 3.54, "Mo–Mo": 3.54}, "lowest_mixture_of_other_formulas": [{"formula": "HfO2", "space_group": "P2_1/c", "share_of_atoms": 0.5, "formation_energy_eV_per_atom": -3.9, "structure_is_from": "the Materials Project"}, {"formula": "MoO2", "space_group": "P4_2/mnm", "share_of_atoms": 0.5, "formation_energy_eV_per_atom": -2.052, "structure_is_from": "the Materials Project"}], "energy_above_that_mixture_meV_per_atom": 50}, "structure": {"origin_choice": 2, "cell": {"a": 5.002, "c": 10.005}, "sites": [["Hf", "4a", 0, 0.75, 0.125], ["Mo", "4b", 0, 0.25, 0.375], ["O", "16f", 0.2544, 0, 0]], "relaxed_in": "r²SCAN+U (U = 2.7 eV on Mo)", "before_relaxation": {"source": "a calculated one from the Alexandria database", "space_group": "I4_1/amd", "origin_choice": 2, "cell": {"a": 5.053, "c": 10.11}, "sites": [["Hf", "4a", 0, 0.75, 0.125], ["Mo", "4b", 0, 0.25, 0.375], ["O", "16f", 0.2515, 0, 0]]}}, "notes_on_the_results": {"notes": ["A learned potential took the relaxation's first steps, and DFT finished it. Its relaxation looked for no distortion of lower symmetry, except any that an order of spins or orbitals brings. A separate calculation of its harmonic phonons, in the same method, gave an imaginary mode. That may mean that the crystal would distort at 0 K, but in a metal or a magnet it can also be only an error of that calculation. These values are for the structure as given.", "Through its 8 O, Hf shares edges with 4 Hf and 8 Mo. Through its 8 O, Mo shares edges with 8 Hf and 4 Mo.", "The gap depends on the magnetic order: on the k-points of the final runs in r²SCAN+U, an order with opposed spins at +1.9 meV per Mo has a gap about 0.4 eV wider than the given order's.", "Occupations of the d shells' natural orbitals, out of 1 for each spin, with U = 2.7 eV on Mo: Mo, majority 0.99 × 2, 0.34 × 2, 0.33 and minority 0.29 × 3, 0.10 × 2.", "The electrons with a U may settle in several states, and this is the lowest that a search found in this cell.", "The band gap is indirect, from the zone-boundary point k = (0.5, 0, 0.5) to a point near k = (0.44, 0.44, 0). Both edges of the gap belong to the majority spin. The least direct gap within one spin lies at the zone-boundary point k = (0.5, 0, 0.5). Here k is in the reciprocal axes of the conventional cell.", "A U works against bonds between atoms of Mo or W, and favours moments in their place. In our tests the U stretched the Mo–Mo pairs of four halides 0.6 to 0.7 Å beyond their measured lengths, which r²SCAN alone missed by 0.2 to 0.3. It stretched two other crystals' by 0.2, and left several as they were. In this crystal, atoms of Mo or W have moments, and their polyhedra share edges or faces. Not all such neighbours really bond. But if these do, their moments, their couplings and the gap may be false, and a form with shorter bonds may be more stable. An oxide may also seem much more stable than it is: of 36 with such moments, the U lowered the energy above the hull in 28, and by over 100 meV per atom in 11."]}, "run_times": {"relaxation_and_ground_state": ["The learned potential PET-MAD, first guess at the structure, which DFT may not use (12 atoms): 13 s on 4 vCPUs (AMD EPYC).", "Our DFT code, r²SCAN+U single point, 10 runs: from 6 s (12 atoms, 75 k-points, light settings) to 26 s (24 atoms, 64 k-points, spin-polarised, light settings) on 4 vCPUs (AMD EPYC), summing to 1.9 min.", "Our DFT code, r²SCAN+U single point, 4 runs (24 atoms, spin-polarised): from 10 s (64 k-points, light settings) to 17 s (144 k-points) on 16 vCPUs (AMD EPYC), summing to 51 s.", "Our DFT code, r²SCAN+U search for the lowest filling of the orbitals, 2 runs (12 atoms, 16 k-points, spin-polarised, light settings): 6 to 7 s each on 4 vCPUs (AMD EPYC).", "Our DFT code, r²SCAN+U relaxation (12 atoms, 75 k-points, spin-polarised, 6 steps): 19 s on 4 vCPUs (AMD EPYC).", "Our DFT code, r²SCAN+U single point with band energies, 2 runs (12 atoms, 288 k-points, spin-polarised): 8 s (bands at 56 k-points) and 11 s (bands at 51 k-points) on 16 vCPUs (AMD EPYC).", "Our DFT code, r²SCAN+U single point with band energies, 5 runs (12 atoms, spin-polarised): from 11 s (75 k-points, bands at 15 k-points) to 21 s (288 k-points, bands at 26 k-points) on 4 vCPUs (AMD EPYC), summing to 85 s.", "Our DFT code, r²SCAN+U+SOC single point with band energies (12 atoms, 75 k-points, bands at 15 k-points): 27 s on 16 vCPUs (AMD EPYC).", "Together these used 42 vCPU-minutes."]}}